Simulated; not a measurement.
{"formula": "AgAu6Ga", "space_group": "P4/mmm", "property": "orbital make-up of the electronic states", "method": {"name": "r²SCAN, with Löwdin's projections of the states", "program": "our DFT code", "known_error": "In our tests on 61 crystals, our DFT code and VASP agreed within 0.05 eV on a centre and 1 point on a share nine times in ten, but another choice of orbitals often changes a share by 10 to 60% of itself, and typically moves a centre by 0.1 eV, or by 0.3 for an early metal's d and 0.7 for a metal's p."}, "notes": ["Our DFT code projects the states on free atoms' orbitals, made orthogonal by Löwdin's method, and our own script averages over energy, so counts and shares are approximate.", "A shell's centre is the mean energy of the middle 80% of its filled states, over all its element's atoms, and its marks are the means around their 10% and 90% points. Its count includes its share of the bonds, so a formally empty shell has one too.", "Energies are from the Fermi level, and states are counted down to −12 eV, or −17 for Ga 4s and Ga 4p. A shell may have gaps between its marks, so its centre is a mean and needn't be a level. Weight in a distant band can pull a mark far out, and the centre too.", "Densities of states are of both spins, and are converged to about 5%, except beside narrow peaks and in dips. Those at the Fermi level are averaged over about 0.1 eV, so beside a steep edge they take in its tail.", "These states are calculated without spin–orbit coupling, which would split Au 5d."], "caution": "Some of these results are doubtful; see the notes after them.", "structure": {"cell": {"a": 4.119, "c": 8.145}, "sites": [["Ag", "1a", 0, 0, 0], ["Au", "1c", 0.5, 0.5, 0], ["Au", "1d", 0.5, 0.5, 0.5], ["Au", "4i", 0, 0.5, 0.2542], ["Ga", "1b", 0, 0, 0.5]], "relaxed_in": "r²SCAN", "starting_structure": "a calculated one from the Alexandria database"}, "values": {"filled_shells": {"Ag 4d": {"electrons_per_atom": 9.9, "centre_eV": -4.6, "lower_mark_eV": -6.3, "upper_mark_eV": -2.9}, "Au 5d": {"electrons_per_atom": 9.7, "centre_eV": -4.6, "lower_mark_eV": -6.5, "upper_mark_eV": -2.7}, "Ga 4s": {"electrons_per_atom": 1.5, "centre_eV": -6.52, "lower_mark_eV": -9.7, "upper_mark_eV": -1.2}, "Ga 4p": {"electrons_per_atom": 2.4, "centre_eV": -4.44, "lower_mark_eV": -7.8, "upper_mark_eV": -0.5}}, "states_at_the_fermi_level_per_eV_per_atom": 0.32, "mean_states_per_eV_per_atom_in_ranges_from_the_fermi_level": {"−1.5 to 0 eV": 0.26, "−0.3 to 0 eV": 0.33, "0 to 0.3 eV": 0.34, "0 to 1.5 eV": 0.29}, "shares_at_the_fermi_level_percent": {"Au 5d": 27, "Ga 4p": 19, "Ga 4s": 6, "Ag 4d": 1, "the rest": 46}, "states_at_the_fermi_level_per_eV_per_atom_of_its_element": {"Ag 4d": 0.036, "Au 5d": 0.12, "Ga 4s": 0.17, "Ga 4p": 0.49}}, "ground_state": {"method": "r²SCAN", "program": "our DFT code", "energy_above_hull_meV_per_atom": 44, "magnetic_order": "none"}, "notes_on_the_results": {"notes": ["Within 1.5 eV of the Fermi level the density of states, per eV and atom and averaged over about 0.1 eV, is highest (0.34) at +0.15 eV. Within 1.5 eV of the Fermi level it is lowest (0.19) at −1.10 eV.", "The rest of the states lies in shells that aren't named, such as most elements' outer s, or in no orbital, as between the atoms. At the Fermi level it is so large that the named shells are a poor description. Most metals' empty p shells aren't projected on, so their neighbours' counts and shares take in part of that weight."]}, "run_times": {"this_property": ["Our DFT code, r²SCAN single point with density of states (8 atoms, 405 k-points, 2,048-point k-mesh for the density of states): 12 s on 16 vCPUs (AMD EPYC)."]}}